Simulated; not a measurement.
{"formula": "Cu6Ag", "space_group": "Immm", "property": "plasma frequency and Fermi velocity", "method": {"name": "r²SCAN", "program": "The DFT code and BoltzTraP2 26.3.1", "known_error": "In our tests on 28 metals, its plasma frequencies missed the measured ones by 13% in the median and were mostly too high, most of all in the magnets Fe and FeSn, at 1.7 and 2.6 times the measured."}, "notes": ["BoltzTraP2 interpolated the bands from 8680 irreducible k-points. The sums over the Fermi surface are at 300 K, without spin–orbit coupling. The plasma frequency is Drude's, unscreened. All electrons are taken to have one mean free path λ, which isn't calculated. Correlations that make electrons heavier are left out."], "values": {"plasma_frequency_eV": 8.46, "rms_fermi_velocity_1e5_m_per_s": 10.9, "resistivity_times_mean_free_path_1e-16_ohm_m2": 7.66, "lowest_plasma_frequency_eV": 8.27, "highest_plasma_frequency_eV": 8.73, "resistivity_times_mean_free_path_along_best_axis_1e-16_ohm_m2": 7.33, "resistivity_times_mean_free_path_along_worst_axis_1e-16_ohm_m2": 7.94}, "structure": {"cell": {"a": 2.638, "b": 3.479, "c": 18.807}, "sites": [["Cu", "4i", 0, 0, 0.1485], ["Cu", "4i", 0, 0, 0.2835], ["Cu", "4i", 0, 0, 0.4172], ["Ag", "2a", 0, 0, 0]], "relaxed_in": "r²SCAN", "starting_structure": "a calculated one from the Open Quantum Materials Database"}, "ground_state": {"method": "r²SCAN", "program": "dft", "energy_above_hull_meV_per_atom": 57, "magnetic_order": "none"}, "notes_on_the_results": {"notes": ["The plasma frequency is 8.73 eV along b, 8.37 along c and 8.27 along a, with a root mean square of 8.46. On their own k-mesh, these sums have 0.28 states per eV and atom at the Fermi level.", "The resistivity times λ is 7.33 × 10⁻¹⁶ Ω m² along b, 7.75 along a and 7.94 along c, with a harmonic mean of 7.66."]}, "run_times": {"this_property": ["r²SCAN single point with band energies (7 atoms, 640 k-points, bands at 157 k-points): 21 s on 4 vCPUs (Intel Xeon).", "r²SCAN single point with band energies, 19 runs (7 atoms, 640 k-points): from 9 s (bands at 320 k-points) to 18 s (bands at 528 k-points) on 16 vCPUs, summing to 4.2 min.", "BoltzTraP2, band interpolation and Boltzmann transport, 4 runs (7 atoms, 7 bands): from 16 s (157 irreducible k-points) to 52 s (2,888 irreducible k-points) on 4 vCPUs (AMD EPYC), summing to 1.7 min.", "BoltzTraP2, band interpolation and Boltzmann transport (7 atoms, 7 bands, 8,680 irreducible k-points): 3.7 min on 32 vCPUs (Intel Xeon).", "Together these used 3.2 vCPU-hours."]}}